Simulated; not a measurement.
{"formula": "CsAuGa2", "space_group": "Cmcm", "property": "optical response and colour of a metal", "method": {"name": "r²SCAN", "program": "dft", "known_error": "In our tests on 21 metals, its reflectance near 633 nm missed the measured one by 4 percentage points in the median, but by 19 to 28 in copper, TiN and AuAl₂, and in an earlier test by 38 in VN."}, "notes": ["The spectrum is that of independent particles, without local fields or spin–orbit coupling. The free electrons' damping isn't calculated, but taken as 0.1 eV. The transitions between bands are smeared by 0.1 eV, and their lifetimes, which would smooth peaks and dips, are left out.", "A reflectance is a flat surface's at normal incidence, and the colour is that of its mirror reflection in daylight. They and ε are means over polarisations. The film is free-standing and has that mean ε, and the sunlight is AM1.5G. The sphere is far smaller than the wavelength, and a value for a range is a mean over photon energy. The dip is the lowest clear local minimum from 390 to 750 nm, and its place is only rough.", "r²SCAN puts the filled d bands of Au too high, so any transitions from them begin too low, in a true metal by some tenths of an eV.", "The lowest plasmon is taken as the first energy at which ε₁ rises through zero with an ε₂ under 2, or under 5 if that zero is sharp. The strongest peak of energy loss can lie far higher."], "values": {"unscreened_plasma_energy_of_free_electrons_eV": 3.42, "least_unscreened_plasma_energy_over_polarisations_eV": 1.22, "polarisation_of_plasmon_and_onset": "along c", "lowest_plasmon_eV": 7.33, "interband_onset_eV": null, "reflectance_percent": {"450 nm": 40, "550 nm": 42, "633 nm": 48, "650 nm": 49}, "permittivity_at_633_nm": {"ε1": -2.2, "ε2": 9.2}, "dip_in_reflectance": {"wavelength_nm": 490, "reflectance_percent": 37}, "interband_ε2": {"0.5 eV": 41, "0.75 eV": 39, "1 eV": 21, "1.25 eV": 14, "1.5 eV": 17, "2 eV": 8.9, "3 eV": 11, "5 eV": 3.8}, "plasmonic_quality_−ε1/ε2_at_633_nm": 0.23, "colour_CIELAB": {"L*": 71, "a*": 5, "b*": 3, "C*": 6}, "sunlight_absorbed_by_an_opaque_piece_percent": 50, "daylight_through_a_10_nm_film_percent": 44, "width_of_hyperbolic_range_eV": 0.43, "absorption_of_a_small_sphere_in_water_um2_per_um3": {"400 to 700 nm": 19, "700 to 1350 nm": 5.7}, "mean_interband_ε2_from_800_to_2500_nm": 26}, "structure": {"cell": {"a": 4.34, "b": 14.012, "c": 7.647}, "sites": [["Cs", "4c", 0, 0.0352, 0.25], ["Au", "4c", 0, 0.7701, 0.25], ["Ga", "8f", 0, 0.3057, 0.0641]], "relaxed_in": "r²SCAN", "starting_structure": "a calculated one from the Alexandria database"}, "ground_state": {"method": "r²SCAN", "program": "dft", "energy_above_hull_meV_per_atom": 35, "magnetic_order": "none"}, "notes_on_the_results": {"notes": ["The free electrons' plasma energy is 3.42 eV (4.1 along a, 1.2 along b and 4.1 along c). The plasmon is given for light polarised along c, where the crystal conducts best. With the transitions between bands, the lowest plasmon lies at 7.33 eV, where that polarisation's ε₁ rises through zero and ε₂, with the free electrons' part, is 1.2. By axis, the lowest plasmons are: 7.44 eV (a zero at 1.23 eV is too damped) along a, none under 8 eV (a zero at 0.27 eV is too damped) along b and 7.33 eV along c.", "Up to 8 eV, the mean ε₂ of the transitions between bands has a local peak of 11 at 3.0 eV. For light polarised along c, the ε₂ of the transitions between bands is already over 1 at 0.3 eV, the lowest energy that is looked at, so no onset is given. A clear window, in which it stays under 1 just above the plasmon, is looked for only where the plasmon lies under 5 eV.", "At 633 nm, by axis, ε is −9.1 + 11i along a, 5.9 + 5.7i along b and −3.3 + 11i along c. Depending on the polarisation, it reflects 65% along a, 27% along b and 51% along c, a contrast of 38 points.", "The absorption of a small sphere of it in water has no strong, clear peak between 0.5 and 5 eV, but rises to 111 μm² per μm³ by 5 eV. The sphere's plasmon needs ε₁ near −3.5 and a small ε₂.", "From 0.86 eV to 1.29 eV the crystal is hyperbolic: ε₁ is negative for one polarisation and positive for another, and in both larger in size than ε₂. The loss matters least at 1.16 eV, where ε is −6.5 + 22i along a, 8.3 + 3.0i along b and −24 + 20i along c. Its lower end is set by the positive ε₁, and just beyond it ε is 4.2 + 4.4i along b. Its upper end is set by the negative ε₁, and just beyond it ε is −16 + 17i along c."]}, "run_times": {"this_property": ["r²SCAN single point with independent-particle optics (8 atoms, 240 k-points, 60-point k-mesh for the optics, 120 bands, k·p interpolation between the k-points): 2.0 min on 4 vCPUs (Intel Xeon)."]}}